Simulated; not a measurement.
{"formula": "Ga2SnTe", "space_group": "I-42d", "property": "spin–orbit splittings at the band edges", "method": {"name": "r²SCAN with spin–orbit coupling", "program": "dft", "known_error": "In our tests on 11 semiconductors with no atom heavier than tellurium, r²SCAN's split-off energies were typically 5% under the measured ones (in Carrier and Wei, arXiv:cond-mat/0403409), while its gaps are usually too narrow, and its spin splittings have had only one test against measurement (Sakano et al., arXiv:1205.3005)."}, "notes": ["The bands, and so the gap, were made self-consistent with spin–orbit coupling, with no atom moved.", "The remaining notes are on the crystal's structure and ground state.", "The ground state's two gaps alone don't show whether spin–orbit coupling has inverted the bands.", "With spin–orbit coupling a gap in r²SCAN+rVV10 is usually too narrow, unless the bands are inverted, so it needn't be nearer the real one than the gap without."], "caution": "Some of these results are doubtful; see the notes after them.", "structure": {"cell": {"a": 6.162, "c": 12.424}, "sites": [["Ga", "8d", 0.2318, 0.25, 0.125], ["Sn", "4a", 0, 0, 0], ["Te", "4b", 0, 0, 0.5]], "relaxed_in": "r²SCAN+rVV10", "starting_structure": "a calculated one from the Alexandria database"}, "values": {"r²SCAN_gap_without_the_coupling_eV": 0.38, "r²SCAN_gap_with_the_coupling_eV": 0.21, "valence_top_at": "Γ", "conduction_bottom_at": "Γ", "valence_split_off_energy_eV": 0.63, "valence_spin_splitting_meV": 1, "valence_spin_splitting_coefficient_α_eV_Å": 0.15, "conduction_spin_splitting_meV": 0, "conduction_spin_splitting_coefficient_α_eV_Å": 0.21}, "ground_state": {"method": "r²SCAN+rVV10", "program": "dft", "energy_above_hull_meV_per_atom": 41, "magnetic_order": "none"}, "notes_on_the_results": {"notes": ["In so narrow a gap the coupling may have inverted the bands, which this calculation doesn't check.", "r²SCAN's gap with the coupling, 0.21 eV, is well under HSE06's with spin–orbit coupling, 0.50, which can make the spin splittings many times too large.", "Without the coupling, the valence edge at Γ has three levels within 50 meV. With it, the second pair of levels there lies 13 meV lower than the first, and the third 633 meV lower. That fits one threefold level which the crystal field has split, with a split-off energy of 625 meV, though the levels' orbitals weren't examined.", "Without the coupling, the conduction edge isn't a threefold level that lies clear of the other bands, so it gets no split-off energy.", "Spins at the valence edge: the band's two branches lie within 1 meV of each other. Near Γ they part by 2αk, with a linear coefficient α of 0.15 eV Å across [0 0 1] and 0.08 along it. The spins turn the opposite way to k as k goes round the point, in Dresselhaus's pattern. Their component along any one axis makes up at most 50% of their squared length, with each direction of k weighted by its splitting squared. But the spin–orbit field that splits the branches keeps less to one axis than the spins do, since they follow it more fully along some axes than along others. The field's share, which is the largest α² over the sum of α² along α's three principal axes, is 44%, and counts as the overall share.", "Spins at the conduction edge: the band's two branches lie within 1 meV of each other. Near Γ they part by 2αk, with a linear coefficient α of 0.21 eV Å across [0 0 1] and next to nothing along it. The spins turn the opposite way to k as k goes round the point, in Dresselhaus's pattern. Their component along any one axis makes up at most 50% of their squared length, with each direction of k weighted by its splitting squared.", "The remaining notes are on the crystal's structure and ground state.", "In r²SCAN+rVV10, a gap as narrow as this crystal's is often half the real one, or less."]}, "run_times": {"this_property": ["r²SCAN single point, 2 runs (8 atoms): 7 s (36 k-points) and 7 s (144 k-points) on 4 vCPUs (AMD EPYC).", "r²SCAN single point with band energies, 3 runs (8 atoms, 5×5×5 k-mesh): from 11 s (bands at 3 k-points) to 30 s (bands at 61 k-points) on 4 vCPUs (AMD EPYC), summing to 54 s.", "r²SCAN+SOC single point with band energies (8 atoms, 75 k-points, with a search for the band edges): 57 s on 16 vCPUs (AMD EPYC).", "Together these used 20 vCPU-minutes."]}}